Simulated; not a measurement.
{"formula": "NaCdZnF6", "space_group": "P4_2nm", "property": "magnetic ground state among collinear orders", "method": {"name": "r²SCAN", "program": "dft", "known_error": "On oxides and halides that come out as metals without a U in our tests, it told rightly whether a magnet has a net moment or is an antiferromagnet in 25 of 44, and gave moments to 32 of 38 that have no magnetic order. Its competing phases and elements may have used any of our builds. Put on one zero, their energies agreed within 0.13 meV per atom in nine of ten, but about one magnetic run in fifty ended in another state."}, "notes": ["The moments are spins alone, and a site's is that within a sphere whose radius is about 0.4 of its atom's shortest bond.", "A label such as F1 counts that element's sites, in the structure's order.", "Without a U, r²SCAN can turn an insulating oxide or halide with moments into a metal.", "r²SCAN can give a metal moments that are too large, or that the real one lacks, and can choose the wrong order."], "caution": "Some of these results are doubtful; see the notes after them.", "structure": {"cell": {"a": 4.916, "c": 9.891}, "sites": [["Na", "2a", 0, 0, 0], ["Cd", "2a", 0, 0, 0.3327], ["Zn", "2a", 0, 0, 0.6659], ["F", "4c", 0.184, 0.184, 0.5144], ["F", "4c", 0.1915, 0.1915, 0.8127], ["F", "4c", 0.2216, 0.2216, 0.1734]], "relaxed_in": "r²SCAN", "starting_structure": "a calculated one from the Alexandria database"}, "values": {"magnetic_order": "ferromagnetic", "kind_of_order_is_decided_in_this_method": false, "net_moment_μB_per_formula_unit": 1.0, "magnetisation_T": 0.098, "site_moments_μB": {"Cd": 0.09, "Zn": 0.22, "F1": 0.09, "F2": 0.12, "F3": 0.14}, "spin_polarisation_at_fermi_level_percent": -100, "whole_band_gap_of_the_insulating_spin_eV": 5.52, "list_of_orders": [{"order": "parallel spins", "energy_meV_per_magnetic_atom": 0}, {"order": "spins opposed in none of the Zn–Zn pairs at 4.92 Å and half at 6.04 Å", "energy_meV_per_magnetic_atom": 2.8}, {"order": "spins opposed in none of the Zn–Zn pairs at 4.92 Å and all at 6.04 Å", "energy_meV_per_magnetic_atom": 3.9}, {"order": "spins opposed in 1/4 of the Zn–Zn pairs at 4.92 Å and 1/4 at 6.04 Å", "energy_meV_per_magnetic_atom": 22}, {"order": "spins opposed in all of the Zn–Zn pairs at 4.92 Å and half at 6.04 Å", "energy_meV_per_magnetic_atom": 40}]}, "ground_state": {"method": "r²SCAN", "program": "dft", "energy_above_hull_meV_per_atom": 42}, "notes_on_the_results": {"notes": ["By their coarse meshes of k-points, the list's energies can be several meV off.", "The polarisation is averaged over about 0.1 eV, and is negative since it favours the minority spin.", "The magnetic order is undecided, since the lowest states are too close to rank with confidence. One of them has opposed spins and no net moment, and the values are for another.", "This is the lowest state found from nine collinear starts. The list's distances and energies, per Zn, are from rougher runs with fewer k-points, on the structure relaxed from parallel spins. With the full k-points, and relaxed only where that promised a gain, the best other state of short period (spins opposed in none of the pairs at 4.92 Å and all at 6.04 Å) lies 9.0 meV per Zn higher. An order that turns over less often, as with two layers up and two down, or unevenly, as with one spin in four, lies closer to parallel spins, at +3.9 meV per Zn with the full k-points, but isn't counted as the best other state. The list leaves out further states, from +44 up.", "It is a half-metal, with its gap in the majority spin."]}}